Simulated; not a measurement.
{"series": "Core levels after adsorption of CF3COOH on Si(100)", "what_changes": "how the surface is ended", "about": "These values are gathered from the members' own records, and the series may have further members that aren't given here. A pair of members is compared in the methods that have both. The methods disagree on it if two put it in opposite orders, each by more than any stated margin, and it's otherwise too close to tell if one is within that margin. Signs are counted likewise. A percentage is null where the mean size is within the margin. Agreement between methods doesn't show that they're right.", "quantities": [{"quantity": "O 1s binding energy from the clean face's vacuum level, in eV", "methods_and_checks": ["Plane-wave PAW DFT in VASP 6.6.1, as the difference of total energies with and without a core hole, corrected on a surface for the hole's periodic images. Each functional takes the same structure, which r²SCAN+rVV10 in our DFT code relaxed, mostly from a learned potential's proposal. Each element's binding energies are tied to one measured line, so the functionals' agreement on their size shows little, and it's their changes between members that test them. The runs have a frozen core, and on our test molecules r²SCAN's 2p shifts of Al, Si, P and S were on average 6 to 7% larger than all-electron PySCF's, by up to 0.6 eV, and some metals' were off by as large a share or more. A small shift whose initial- and final-state parts nearly cancel can be off by a larger one. A member with unlike atoms of an element gives the sort that its note names. Unless the quantity names an element, that atom can be of another element from one member to the next, as the one that binds comes first. Outside metals each face has its own zero, its vacuum level, so a change of binding energy between faces includes that of their potentials, and spectra wouldn't show it as it stands. Members can differ in their site and coverage, and their own records have the known errors."], "members": [{"member": "bare Si(100), with buckled dimers (p(2×2))", "note": "1s of O in CF3COOH, bonded to C, and to Si of the surface", "r²SCAN": 536.57, "HSE06": 536.52, "PBEsol": 536.62}, {"member": "Si(100)-(2×1), with one OH and one H on each dimer, and every OH on the same side of the row", "note": "1s of O in CF3COOH (which has no bond to the surface), bonded to C; its own record has a doubt. Its energy was slow to settle, probably as electrons drifted into a level that the hole pulls down, so every functional's value may include some or all of that transfer. Its values, but for PBEsol's, are from a second start, which stops sooner, with less transfer of electrons, and where a transfer is real the first may be the better.", "HSE06": 537.42, "PBEsol": 537.36}]}, {"quantity": "shift from free CF3COOH's O bonded to C, in eV", "methods_and_checks": ["Plane-wave PAW DFT in VASP 6.6.1, as the difference of total energies with and without a core hole, corrected on a surface for the hole's periodic images. Each functional takes the same structure, which r²SCAN+rVV10 in our DFT code relaxed, mostly from a learned potential's proposal. Each element's binding energies are tied to one measured line, so the functionals' agreement on their size shows little, and it's their changes between members that test them. The runs have a frozen core, and on our test molecules r²SCAN's 2p shifts of Al, Si, P and S were on average 6 to 7% larger than all-electron PySCF's, by up to 0.6 eV, and some metals' were off by as large a share or more. A small shift whose initial- and final-state parts nearly cancel can be off by a larger one. A member with unlike atoms of an element gives the sort that its note names. Unless the quantity names an element, that atom can be of another element from one member to the next, as the one that binds comes first. Outside metals each face has its own zero, its vacuum level, so a change of binding energy between faces includes that of their potentials, and spectra wouldn't show it as it stands. Members can differ in their site and coverage, and their own records have the known errors."], "members": [{"member": "bare Si(100), with buckled dimers (p(2×2))", "note": "1s of O in CF3COOH, bonded to C, and to Si of the surface; counted from free CF3COOH's O bonded to C", "HSE06": -2.98, "PBEsol": -2.86}, {"member": "Si(100)-(2×1), with one OH and one H on each dimer, and every OH on the same side of the row", "note": "1s of O in CF3COOH (which has no bond to the surface), bonded to C; counted from free CF3COOH's O bonded to C; its own record has a doubt. Its energy was slow to settle, probably as electrons drifted into a level that the hole pulls down, so every functional's value may include some or all of that transfer. Its values, but for PBEsol's, are from a second start, which stops sooner, with less transfer of electrons, and where a transfer is real the first may be the better.", "HSE06": -2.08, "PBEsol": -2.12}]}, {"quantity": "C 1s binding energy from the clean face's vacuum level, in eV", "methods_and_checks": ["Plane-wave PAW DFT in VASP 6.6.1, as the difference of total energies with and without a core hole, corrected on a surface for the hole's periodic images. Each functional takes the same structure, which r²SCAN+rVV10 in our DFT code relaxed, mostly from a learned potential's proposal. Each element's binding energies are tied to one measured line, so the functionals' agreement on their size shows little, and it's their changes between members that test them. The runs have a frozen core, and on our test molecules r²SCAN's 2p shifts of Al, Si, P and S were on average 6 to 7% larger than all-electron PySCF's, by up to 0.6 eV, and some metals' were off by as large a share or more. A small shift whose initial- and final-state parts nearly cancel can be off by a larger one. A member with unlike atoms of an element gives the sort that its note names. Unless the quantity names an element, that atom can be of another element from one member to the next, as the one that binds comes first. Outside metals each face has its own zero, its vacuum level, so a change of binding energy between faces includes that of their potentials, and spectra wouldn't show it as it stands. Members can differ in their site and coverage, and their own records have the known errors."], "members": [{"member": "bare Si(100), with buckled dimers (p(2×2))", "note": "1s of C in CF3COOH, bonded to 2 O and C, and to Si of the surface", "r²SCAN": 292.27, "HSE06": 292.36, "PBEsol": 292.25}, {"member": "Si(100)-(2×1), with one OH and one H on each dimer, and every OH on the same side of the row", "note": "1s of C in CF3COOH (which has no bond to the surface), bonded to 2 O and C; its own record has a doubt. Its energy was slow to settle, probably as electrons drifted into a level that the hole pulls down, so every functional's value may include some or all of that transfer.", "r²SCAN": 293.08, "HSE06": 293.62, "PBEsol": 292.98}], "agreement": {"margin": 0.1, "all methods": {"on_each_member's_sign": {"agree": 2, "disagree": 0}, "on_each_pair's_order": {"agree": 1, "disagree": 0}}, "HSE06 against r²SCAN": {"on_each_member's_sign": {"agree": 2, "disagree": 0}, "on_each_pair's_order": {"agree": 1, "disagree": 0}, "mean_difference": 0.315, "mean_absolute_difference_as_percent_of_the_mean_size": 0.1, "mean_absolute_difference_in_changes_between_members_as_percent_of_their_mean_size": 55.6}, "PBEsol against r²SCAN": {"on_each_member's_sign": {"agree": 2, "disagree": 0}, "on_each_pair's_order": {"agree": 1, "disagree": 0}, "mean_difference": -0.06, "mean_absolute_difference_as_percent_of_the_mean_size": 0.0, "mean_absolute_difference_in_changes_between_members_as_percent_of_their_mean_size": 9.9}}}, {"quantity": "shift from free CF3COOH's C bonded to 2 O and C, in eV", "methods_and_checks": ["Plane-wave PAW DFT in VASP 6.6.1, as the difference of total energies with and without a core hole, corrected on a surface for the hole's periodic images. Each functional takes the same structure, which r²SCAN+rVV10 in our DFT code relaxed, mostly from a learned potential's proposal. Each element's binding energies are tied to one measured line, so the functionals' agreement on their size shows little, and it's their changes between members that test them. The runs have a frozen core, and on our test molecules r²SCAN's 2p shifts of Al, Si, P and S were on average 6 to 7% larger than all-electron PySCF's, by up to 0.6 eV, and some metals' were off by as large a share or more. A small shift whose initial- and final-state parts nearly cancel can be off by a larger one. A member with unlike atoms of an element gives the sort that its note names. Unless the quantity names an element, that atom can be of another element from one member to the next, as the one that binds comes first. Outside metals each face has its own zero, its vacuum level, so a change of binding energy between faces includes that of their potentials, and spectra wouldn't show it as it stands. Members can differ in their site and coverage, and their own records have the known errors."], "members": [{"member": "bare Si(100), with buckled dimers (p(2×2))", "note": "1s of C in CF3COOH, bonded to 2 O and C, and to Si of the surface; counted from free CF3COOH's C bonded to 2 O and C", "r²SCAN": -4.13, "HSE06": -4.29, "PBEsol": -3.99}, {"member": "Si(100)-(2×1), with one OH and one H on each dimer, and every OH on the same side of the row", "note": "1s of C in CF3COOH (which has no bond to the surface), bonded to 2 O and C; counted from free CF3COOH's C bonded to 2 O and C; its own record has a doubt. Its energy was slow to settle, probably as electrons drifted into a level that the hole pulls down, so every functional's value may include some or all of that transfer.", "r²SCAN": -3.32, "HSE06": -3.03, "PBEsol": -3.26}], "agreement": {"margin": 0.1, "all methods": {"on_each_member's_sign": {"agree": 2, "disagree": 0}, "on_each_pair's_order": {"agree": 1, "disagree": 0}}, "HSE06 against r²SCAN": {"on_each_member's_sign": {"agree": 2, "disagree": 0}, "on_each_pair's_order": {"agree": 1, "disagree": 0}, "mean_difference": 0.065, "mean_absolute_difference_as_percent_of_the_mean_size": 6.0, "mean_absolute_difference_in_changes_between_members_as_percent_of_their_mean_size": 55.6}, "PBEsol against r²SCAN": {"on_each_member's_sign": {"agree": 2, "disagree": 0}, "on_each_pair's_order": {"agree": 1, "disagree": 0}, "mean_difference": 0.1, "mean_absolute_difference_as_percent_of_the_mean_size": 2.7, "mean_absolute_difference_in_changes_between_members_as_percent_of_their_mean_size": 9.9}}}, {"quantity": "F 1s binding energy from the clean face's vacuum level, in eV", "methods_and_checks": ["Plane-wave PAW DFT in VASP 6.6.1, as the difference of total energies with and without a core hole, corrected on a surface for the hole's periodic images. Each functional takes the same structure, which r²SCAN+rVV10 in our DFT code relaxed, mostly from a learned potential's proposal. Each element's binding energies are tied to one measured line, so the functionals' agreement on their size shows little, and it's their changes between members that test them. The runs have a frozen core, and on our test molecules r²SCAN's 2p shifts of Al, Si, P and S were on average 6 to 7% larger than all-electron PySCF's, by up to 0.6 eV, and some metals' were off by as large a share or more. A small shift whose initial- and final-state parts nearly cancel can be off by a larger one. A member with unlike atoms of an element gives the sort that its note names. Unless the quantity names an element, that atom can be of another element from one member to the next, as the one that binds comes first. Outside metals each face has its own zero, its vacuum level, so a change of binding energy between faces includes that of their potentials, and spectra wouldn't show it as it stands. Members can differ in their site and coverage, and their own records have the known errors."], "members": [{"member": "bare Si(100), with buckled dimers (p(2×2))", "note": "1s of F in CF3COOH, bonded to C", "r²SCAN": 692.78, "HSE06": 692.77, "PBEsol": 692.7}, {"member": "Si(100)-(2×1), with one OH and one H on each dimer, and every OH on the same side of the row", "note": "1s of F in CF3COOH (which has no bond to the surface), bonded to C", "r²SCAN": 693.15, "HSE06": 693.21, "PBEsol": 693.08}], "agreement": {"margin": 0.1, "all methods": {"on_each_member's_sign": {"agree": 2, "disagree": 0}, "on_each_pair's_order": {"agree": 1, "disagree": 0}}, "HSE06 against r²SCAN": {"on_each_member's_sign": {"agree": 2, "disagree": 0}, "on_each_pair's_order": {"agree": 1, "disagree": 0}, "mean_difference": 0.025, "mean_absolute_difference_as_percent_of_the_mean_size": 0.0, "mean_absolute_difference_in_changes_between_members_as_percent_of_their_mean_size": 18.9}, "PBEsol against r²SCAN": {"on_each_member's_sign": {"agree": 2, "disagree": 0}, "on_each_pair's_order": {"agree": 1, "disagree": 0}, "mean_difference": -0.075, "mean_absolute_difference_as_percent_of_the_mean_size": 0.0, "mean_absolute_difference_in_changes_between_members_as_percent_of_their_mean_size": 2.7}}}, {"quantity": "shift from free CF3COOH's F bonded to C, in eV", "methods_and_checks": ["Plane-wave PAW DFT in VASP 6.6.1, as the difference of total energies with and without a core hole, corrected on a surface for the hole's periodic images. Each functional takes the same structure, which r²SCAN+rVV10 in our DFT code relaxed, mostly from a learned potential's proposal. Each element's binding energies are tied to one measured line, so the functionals' agreement on their size shows little, and it's their changes between members that test them. The runs have a frozen core, and on our test molecules r²SCAN's 2p shifts of Al, Si, P and S were on average 6 to 7% larger than all-electron PySCF's, by up to 0.6 eV, and some metals' were off by as large a share or more. A small shift whose initial- and final-state parts nearly cancel can be off by a larger one. A member with unlike atoms of an element gives the sort that its note names. Unless the quantity names an element, that atom can be of another element from one member to the next, as the one that binds comes first. Outside metals each face has its own zero, its vacuum level, so a change of binding energy between faces includes that of their potentials, and spectra wouldn't show it as it stands. Members can differ in their site and coverage, and their own records have the known errors."], "members": [{"member": "bare Si(100), with buckled dimers (p(2×2))", "note": "1s of F in CF3COOH, bonded to C; counted from free CF3COOH's F bonded to C", "r²SCAN": -1.79, "HSE06": -1.85, "PBEsol": -1.83}, {"member": "Si(100)-(2×1), with one OH and one H on each dimer, and every OH on the same side of the row", "note": "1s of F in CF3COOH (which has no bond to the surface), bonded to C; counted from free CF3COOH's F bonded to C", "r²SCAN": -1.43, "HSE06": -1.41, "PBEsol": -1.46}], "agreement": {"margin": 0.1, "all methods": {"on_each_member's_sign": {"agree": 2, "disagree": 0}, "on_each_pair's_order": {"agree": 1, "disagree": 0}}, "HSE06 against r²SCAN": {"on_each_member's_sign": {"agree": 2, "disagree": 0}, "on_each_pair's_order": {"agree": 1, "disagree": 0}, "mean_difference": -0.02, "mean_absolute_difference_as_percent_of_the_mean_size": 2.5, "mean_absolute_difference_in_changes_between_members_as_percent_of_their_mean_size": 22.2}, "PBEsol against r²SCAN": {"on_each_member's_sign": {"agree": 2, "disagree": 0}, "on_each_pair's_order": {"agree": 1, "disagree": 0}, "mean_difference": -0.035, "mean_absolute_difference_as_percent_of_the_mean_size": 2.2, "mean_absolute_difference_in_changes_between_members_as_percent_of_their_mean_size": 2.8}}}, {"quantity": "shift from free CF3COOH's O bonded to H and C, in eV", "methods_and_checks": ["Plane-wave PAW DFT in VASP 6.6.1, as the difference of total energies with and without a core hole, corrected on a surface for the hole's periodic images. Each functional takes the same structure, which r²SCAN+rVV10 in our DFT code relaxed, mostly from a learned potential's proposal. Each element's binding energies are tied to one measured line, so the functionals' agreement on their size shows little, and it's their changes between members that test them. The runs have a frozen core, and on our test molecules r²SCAN's 2p shifts of Al, Si, P and S were on average 6 to 7% larger than all-electron PySCF's, by up to 0.6 eV, and some metals' were off by as large a share or more. A small shift whose initial- and final-state parts nearly cancel can be off by a larger one. A member with unlike atoms of an element gives the sort that its note names. Unless the quantity names an element, that atom can be of another element from one member to the next, as the one that binds comes first. Outside metals each face has its own zero, its vacuum level, so a change of binding energy between faces includes that of their potentials, and spectra wouldn't show it as it stands. Members can differ in their site and coverage, and their own records have the known errors."], "members": [{"member": "bare Si(100), with buckled dimers (p(2×2))", "note": "1s of O in CF3COOH, bonded to H and C; counted from free CF3COOH's O bonded to H and C", "r²SCAN": -3.33, "HSE06": -3.38, "PBEsol": -3.32}, {"member": "Si(100)-(2×1), with one OH and one H on each dimer, and every OH on the same side of the row", "note": "1s of O in CF3COOH (which has no bond to the surface), bonded to H and C; counted from free CF3COOH's O bonded to H and C; its own record has a doubt. Its energy was slow to settle, probably as electrons drifted into a level that the hole pulls down, so every functional's value may include some or all of that transfer.", "r²SCAN": -2.75, "HSE06": -2.72, "PBEsol": -2.78}], "agreement": {"margin": 0.1, "all methods": {"on_each_member's_sign": {"agree": 2, "disagree": 0}, "on_each_pair's_order": {"agree": 1, "disagree": 0}}, "HSE06 against r²SCAN": {"on_each_member's_sign": {"agree": 2, "disagree": 0}, "on_each_pair's_order": {"agree": 1, "disagree": 0}, "mean_difference": -0.01, "mean_absolute_difference_as_percent_of_the_mean_size": 1.3, "mean_absolute_difference_in_changes_between_members_as_percent_of_their_mean_size": 13.8}, "PBEsol against r²SCAN": {"on_each_member's_sign": {"agree": 2, "disagree": 0}, "on_each_pair's_order": {"agree": 1, "disagree": 0}, "mean_difference": -0.01, "mean_absolute_difference_as_percent_of_the_mean_size": 0.7, "mean_absolute_difference_in_changes_between_members_as_percent_of_their_mean_size": 6.9}}}, {"quantity": "shift from free CF3COOH's C bonded to 3 F and C, in eV", "methods_and_checks": ["Plane-wave PAW DFT in VASP 6.6.1, as the difference of total energies with and without a core hole, corrected on a surface for the hole's periodic images. Each functional takes the same structure, which r²SCAN+rVV10 in our DFT code relaxed, mostly from a learned potential's proposal. Each element's binding energies are tied to one measured line, so the functionals' agreement on their size shows little, and it's their changes between members that test them. The runs have a frozen core, and on our test molecules r²SCAN's 2p shifts of Al, Si, P and S were on average 6 to 7% larger than all-electron PySCF's, by up to 0.6 eV, and some metals' were off by as large a share or more. A small shift whose initial- and final-state parts nearly cancel can be off by a larger one. A member with unlike atoms of an element gives the sort that its note names. Unless the quantity names an element, that atom can be of another element from one member to the next, as the one that binds comes first. Outside metals each face has its own zero, its vacuum level, so a change of binding energy between faces includes that of their potentials, and spectra wouldn't show it as it stands. Members can differ in their site and coverage, and their own records have the known errors."], "members": [{"member": "bare Si(100), with buckled dimers (p(2×2))", "note": "1s of C in CF3COOH, bonded to 3 F and C; counted from free CF3COOH's C bonded to 3 F and C; its own record has a doubt. Its energy was slow to settle, probably as electrons drifted into a level that the hole pulls down, so every functional's value may include some or all of that transfer.", "r²SCAN": -2.38, "HSE06": -2.42, "PBEsol": -2.39}, {"member": "Si(100)-(2×1), with one OH and one H on each dimer, and every OH on the same side of the row", "note": "1s of C in CF3COOH (which has no bond to the surface), bonded to 3 F and C; counted from free CF3COOH's C bonded to 3 F and C; its own record has a doubt. Its energy was slow to settle, probably as electrons drifted into a level that the hole pulls down, so every functional's value may include some or all of that transfer.", "r²SCAN": -1.63, "HSE06": -1.6, "PBEsol": -1.67}], "agreement": {"margin": 0.1, "all methods": {"on_each_member's_sign": {"agree": 2, "disagree": 0}, "on_each_pair's_order": {"agree": 1, "disagree": 0}}, "HSE06 against r²SCAN": {"on_each_member's_sign": {"agree": 2, "disagree": 0}, "on_each_pair's_order": {"agree": 1, "disagree": 0}, "mean_difference": -0.005, "mean_absolute_difference_as_percent_of_the_mean_size": 1.7, "mean_absolute_difference_in_changes_between_members_as_percent_of_their_mean_size": 9.3}, "PBEsol against r²SCAN": {"on_each_member's_sign": {"agree": 2, "disagree": 0}, "on_each_pair's_order": {"agree": 1, "disagree": 0}, "mean_difference": -0.025, "mean_absolute_difference_as_percent_of_the_mean_size": 1.2, "mean_absolute_difference_in_changes_between_members_as_percent_of_their_mean_size": 4.0}}}]}